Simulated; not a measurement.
{"formula": "TeSe", "space_group": "Fddd", "property": "effective masses", "method": {"name": "r²SCAN+rVV10 without spin–orbit coupling or phonons, as the bare bands' conductivity masses, averaged over each edge's carriers at 300 K", "program": "The DFT code and BoltzTraP2 26.3.1"}, "notes": ["A carrier's mass is the harmonic mean over directions.", "The distance to the next band is the least at one k-point, among the states within 0.1 eV of the edge.", "Coordinates of k are in the reciprocal axes of the conventional cell.", "The remaining notes are on the crystal's structure and ground state.", "Without spin–orbit coupling, a narrow gap in r²SCAN+rVV10 of a compound of Sb, Te, Hg or Tl can be too wide as well as too narrow."], "caution": "Some of these results are doubtful; see the notes after them.", "values": {"electron_mass_mₑ": 0.61, "electron_masses_by_direction_mₑ": {"along b": 0.39, "along c": 0.48, "along a": 3.0}, "electron_density_of_states_mass_mₑ": 1.2, "effective_density_of_conduction_states_at_300_K_per_cm3": 3.3e+19, "conduction_bottom_at": "near k = (0.13, 1, 1)", "distance_to_the_next_conduction_band_eV": 0.0, "hole_mass_mₑ": 0.79, "hole_masses_by_direction_mₑ": {"along b": 0.65, "along a": 0.83, "along c": 0.97}, "hole_density_of_states_mass_mₑ": 0.74, "effective_density_of_valence_states_at_300_K_per_cm3": 1.6e+19, "valence_top_at": "Γ", "distance_to_the_next_valence_band_eV": 0.48}, "structure": {"origin_choice": 2, "cell": {"a": 4.807, "b": 13.389, "c": 20.463}, "sites": [["Te", "16f", 0.125, 0.2556, 0.125], ["Se", "16g", 0.125, 0.125, 0.2989]], "relaxed_in": "r²SCAN+rVV10", "starting_structure": "a calculated one from the Alexandria database"}, "ground_state": {"method": "r²SCAN+rVV10", "program": "dft", "energy_above_hull_meV_per_atom": 185, "magnetic_order": "none"}, "notes_on_the_results": {"notes": ["The gap of these bands, 0.56 eV, is well under HSE06's with spin–orbit coupling, 1.12, so their edges may be other states than the real ones, or have other shapes.", "The remaining notes are on the crystal's structure and ground state.", "The crystal's relaxation moved far from the starting structure.", "Another structure of this formula, one from the Materials Project in space group P1, lies 184 meV per atom below the crystal."], "on_the_method": {"known_error": "These bands' gap is far from HSE06's, which our tests don't cover, and a light band's mass can then be off by a factor of two or more."}}, "run_times": {"this_property": ["r²SCAN+rVV10 single point with band energies, 6 runs (8 atoms, 80 k-points): from 7 s (bands at 42 k-points) to 21 s (bands at 320 k-points) on 16 vCPUs (AMD EPYC), summing to 77 s.", "BoltzTraP2, band interpolation and Boltzmann transport (8 atoms, 4 bands, 698 irreducible k-points): 15 s on 4 vCPUs (Intel Xeon).", "Together these used 22 vCPU-minutes."]}}